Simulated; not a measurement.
{"formula": "Mg15ZnO16", "space_group": "P4/mmm", "property": "vacancy", "of": {"defect": "Mg vacancy", "site": ["Mg", "1b", 0, 0, 0.5], "charge": 0}, "method": {"name": "r²SCAN supercell, relaxed in a fixed cell", "program": "dft", "known_error": "In 25 pure metals the vacancy's energy was 0.3 eV from the measured one on average and up to 1.1 eV off, and five vacancies other than O's in compounds with a gap were 0.2 to 1.1 eV too low; no alloy or metallic compound was checked, and of magnetic compounds only two oxides, whose O vacancies were 0.3 and 0.9 eV too high."}, "notes": ["It is in a supercell of 128 atoms that repeats every 11.9 Å.", "In the compound the chemical potential of Mg is at most its element's, and wherever it is lower, the vacancy costs less by as much.", "Only the neutral defect was calculated, though in a crystal with a gap a charged one may cost less.", "An element's sites are numbered in the order in which the structure lists them.", "The remaining notes are on the crystal's structure and ground state.", "The gap in r²SCAN is typically 20 to 30% too narrow, by our tests."], "caution": "Some of these results are doubtful; see the notes after them.", "structure": {"cell": {"a": 5.952, "c": 8.418}, "sites": [["Mg", "1a", 0, 0, 0], ["Mg", "1b", 0, 0, 0.5], ["Mg", "1c", 0.5, 0.5, 0], ["Mg", "2e", 0, 0.5, 0.5], ["Mg", "2f", 0, 0.5, 0], ["Mg", "8r", 0.25, 0.25, 0.2501], ["Zn", "1d", 0.5, 0.5, 0.5], ["O", "2g", 0, 0, 0.2497], ["O", "2h", 0.5, 0.5, 0.2471], ["O", "4i", 0, 0.5, 0.2504], ["O", "4j", 0.2499, 0.2499, 0], ["O", "4k", 0.2473, 0.2473, 0.5]], "relaxed_in": "r²SCAN", "starting_structure": "a guess, made by putting other elements into another crystal's structure, and relaxing or resizing it with learned potentials"}, "values": {"formation_energy_with_its_atom_put_in_its_element_eV": 8.26, "the_same_with_no_atom_moved_eV": 9.29, "element_as": "hcp Mg (space group P6_3/mmc)", "change_of_net_moment_muB": 2.0}, "ground_state": {"method": "r²SCAN", "program": "dft", "energy_above_hull_meV_per_atom": 6, "magnetic_order": "none"}, "notes_on_the_results": {"notes": ["Of the sites that DFT relaxed, the cheapest is Mg2.", "Relaxing moves the nearest atoms: 6 O by 0.14 Å outwards on average.", "The crystal's gap in r²SCAN is 5.03 eV, and the vacancy leaves 2.0 empty states about 0.2 eV above the valence band.", "Many real oxides, nitrides and halides trap a hole on one or two anions beside a cation's vacancy, and a functional without exact exchange tends to spread it. So such a vacancy's empty levels may lie much deeper in the gap, and nothing here shows that it is a shallow acceptor.", "A learned potential (PET-OMat) gave DFT its first guesses, and found no other low minimum by pushing the atoms around this vacancy. Seven further starting structures for DFT, on three of the sites, had a new bond between two of the vacancy's anions. Those gave no clearly lower form. Also relaxed: Mg3, 0.30 eV higher (its largest move is O's 0.18 Å); Mg4, 0.42 eV higher (its largest move is O's 0.14 Å); Mg6, 0.50 eV higher (its largest move is O's 0.14 Å); Mg5, 0.56 eV higher; Mg1, 0.56 eV higher."]}, "run_times": {"this_property": ["The learned potential PET-OMat, relaxations of a supercell with a vacancy (127 atoms, 6 defect positions): 2.1 min on 16 vCPUs (AMD EPYC).", "r²SCAN relaxation in a fixed cell, 27 runs (2×2×2 k-mesh): from 22 s (127 atoms, 4 steps) to 3.4 min (127 atoms, 8 steps) on 16 vCPUs, summing to 35 min.", "r²SCAN single point, 45 runs (127 atoms): from 23 s (2×2×2 k-mesh) to 2.5 min (2×2×2 k-mesh, spin-polarised) on 16 vCPUs, summing to 47 min.", "r²SCAN single point, 2 runs (32 atoms): 15 s (32 k-points) and 19 s (64 k-points) on 4 vCPUs (Intel Xeon).", "Together these used 23 vCPU-hours.", "Its runs, timed or not, include those on the perfect crystal, but not any shared ones behind its element's energy."]}}